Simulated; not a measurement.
{"material": "amorphous Zn₀.₇Sc₀.₃O₀.₇N₀.₃ on 4H-SiC", "family": "amorphous insulators on GaN and silicon carbide", "design": {"channel": "4H-SiC", "host": "Zn", "guest": "Sc", "share": 0.3, "nitrogen": 0.3}, "what": "one periodic stack of amorphous Zn₀.₇Sc₀.₃O₀.₇N₀.₃ and 4H-SiC(0001), with two interfaces", "formula": "Sc19Zn44C120H24N23O50Si120", "method": "Quenched from the melt with the learned potential PET-MAD, and partly relaxed in r²SCAN with the channel's inner planes held. The barriers use this stack's line-up, HSE06 edges for the channel, and dielectric-dependent PBE0 edges for the vibrating glass. The channel is two mirrored halves, whose backs are capped with hydrogen and face each other across a gap.", "check_against_measurements": {"summary": "Barriers for holes were compared with 18 photoemission values from three groups, mostly of simple oxides on GaN. A change of insulator within one group's values was 0.63 eV off, against 1.03 eV for predicting no change, but among the metal oxides alone it was hardly better than predicting no change. Barriers for electrons failed the same check (1.6 eV off, no better than no change), and oxynitrides, the interface's own dipole and the other properties are unchecked.", "properties": {"barrier for holes": {"bar": "missed, with an error in a change of 0.63 eV, where 0.5 was allowed and predicting no change gives 1.03", "least_change_taken_as_resolved": "0.65 eV"}}, "failed": {"barrier for electrons": "an error in a change of 1.63 eV, against a bar of 0.50 and 1.60 for predicting no change"}}, "known_limit": "Against 12 measured cases on GaN and SiC, ten of this method's conduction edges were within about 0.8 eV, as often high as low. MgO's was about 3 eV too low, and that of an oxide of Al and Ti 1.5 eV too high. So a change in the barrier for electrons between insulators was no better than predicting none.", "caveats": ["By our own rule, a cell is partly crystallised if its cations' strongest Bragg peak is over half a perfect crystal's. Glassy ones have 0.15 to 0.4 of it, and some lie between.", "The hybrid's gaps of these glasses can miss those of real films by about 2 eV either way. Silica's is 9.9 eV against a measured 8.9 (Afanas'ev and Stesmans, 2000), and MgO's barriers on GaN are 2.3 eV for holes and 0.1 for electrons, against a measured 1.2 and 2.8 (Supardan and colleagues, 2019)."], "quench_ps": 13.8, "partly_crystallised": false, "strongest_bragg_peak_of_the_cations": 0.255, "barriers_ev": {"electrons": -1.469, "holes": 1.18}, "r2scan_gap_at_one_k_point_ev": 0.929, "largest_force_left_ev_angstrom": 0.3, "structure_from_learned_potential": {"lattice_angstrom": [[9.228, 5.328, 0.0], [-9.228, 5.328, 0.0], [0.0, 0.0, 48.494]], "sites_fractional": [["Si", 0.0007, 0.5017, 0.5651], ["Si", 0.1634, 0.8328, 0.5653], ["Si", 0.0007, 0.0009, 0.5658], ["Si", 0.164, 0.3328, 0.5657], ["Si", 0.3324, 0.6694, 0.567], ["Si", 0.3304, 0.1673, 0.5648], ["Si", 0.4998, 0.4996, 0.5659], ["Si", 0.6651, 0.8377, 0.5666], ["Si", 0.5001, 0.0012, 0.5659], ["Si", 0.6652, 0.3334, 0.5647], ["Si", 0.8343, 0.6678, 0.5659], ["Si", 0.8319, 0.1705, 0.5648], ["C", 0.1663, 0.6681, 0.5526], ["C", 0.3326, 0.0002, 0.553], ["C", 0.1657, 0.1674, 0.5518], ["C", 0.3327, 0.5016, 0.5529], ["C", 0.4987, 0.8353, 0.5528], ["C", 0.4988, 0.3329, 0.5522], ["C", 0.6667, 0.6695, 0.553], ["C", 0.8329, 0.0029, 0.5529], ["C", 0.6646, 0.1668, 0.5521], ["C", 0.8326, 0.5, 0.5524], ["C", 0.9993, 0.8338, 0.552], ["C", 0.9986, 0.3347, 0.552], ["Si", 0.1667, 0.6668, 0.5135], ["Si", 0.3331, 0.9997, 0.5135], ["Si", 0.1665, 0.1669, 0.5133], ["Si", 0.3334, 0.5006, 0.5139], ["Si", 0.4997, 0.8334, 0.5137], ["Si", 0.4996, 0.3335, 0.5132], ["Si", 0.6666, 0.6675, 0.5138], ["Si", 0.8332, 0.0003, 0.5137], ["Si", 0.6661, 0.1663, 0.5131], ["Si", 0.8332, 0.5002, 0.5134], ["Si", 0.9997, 0.8333, 0.5134], ["Si", 0.9999, 0.3335, 0.5132], ["C", 0.1667, 0.5, 0.5003], ["C", 0.3333, 0.8333, 0.5003], ["C", 0.1667, 1.0, 0.5003], ["C", 0.3333, 0.3333, 0.5003], ["C", 0.5, 0.6667, 0.5003], ["C", 0.5, 0.1667, 0.5003], ["C", 0.6667, 0.5, 0.5003], ["C", 0.8333, 0.8333, 0.5003], ["C", 0.6667, 1.0, 0.5003], ["C", 0.8333, 0.3333, 0.5003], ["C", 0.0, 0.6667, 0.5003], ["C", 0.0, 0.1667, 0.5003], ["Si", 0.1667, 0.5, 0.4613], ["Si", 0.3333, 0.8333, 0.4613], ["Si", 0.1667, 1.0, 0.4613], ["Si", 0.3333, 0.3333, 0.4613], ["Si", 0.5, 0.6667, 0.4613], ["Si", 0.5, 0.1667, 0.4613], ["Si", 0.6667, 0.5, 0.4613], ["Si", 0.8333, 0.8333, 0.4613], ["Si", 0.6667, 1.0, 0.4613], ["Si", 0.8333, 0.3333, 0.4613], ["Si", 0.0, 0.6667, 0.4613], ["Si", 0.0, 0.1667, 0.4613], ["C", 0.1667, 0.6667, 0.4483], ["C", 0.3333, 0.0, 0.4483], ["C", 0.1667, 0.1667, 0.4483], ["C", 0.3333, 0.5, 0.4483], ["C", 0.5, 0.8333, 0.4483], ["C", 0.5, 0.3333, 0.4483], ["C", 0.6667, 0.6667, 0.4483], ["C", 0.8333, 0.0, 0.4483], ["C", 0.6667, 0.1667, 0.4483], ["C", 0.8333, 0.5, 0.4483], ["C", 0.0, 0.8333, 0.4483], ["C", 0.0, 0.3333, 0.4483], ["Si", 0.1667, 0.6667, 0.4093], ["Si", 0.3333, 0.0, 0.4093], ["Si", 0.1667, 0.1667, 0.4093], ["Si", 0.3333, 0.5, 0.4093], ["Si", 0.5, 0.8333, 0.4093], ["Si", 0.5, 0.3333, 0.4093], ["Si", 0.6667, 0.6667, 0.4093], ["Si", 0.8333, 0.0, 0.4093], ["Si", 0.6667, 0.1667, 0.4093], ["Si", 0.8333, 0.5, 0.4093], ["Si", 0.0, 0.8333, 0.4093], ["Si", 0.0, 0.3333, 0.4093], ["C", 1.0, 0.5, 0.3965], ["C", 0.1667, 0.8333, 0.3965], ["C", 0.0, 0.0, 0.3965], ["C", 0.1667, 0.3333, 0.3965], ["C", 0.3333, 0.6667, 0.3965], ["C", 0.3333, 0.1667, 0.3965], ["C", 0.5, 0.5, 0.3965], ["C", 0.6667, 0.8333, 0.3965], ["C", 0.5, 1.0, 0.3965], ["C", 0.6667, 0.3333, 0.3965], ["C", 0.8333, 0.6667, 0.3965], ["C", 0.8333, 0.1667, 0.3965], ["Si", 1.0, 0.5, 0.3574], ["Si", 0.1667, 0.8333, 0.3574], ["Si", 0.0, 0.0, 0.3574], ["Si", 0.1667, 0.3333, 0.3574], ["Si", 0.3333, 0.6667, 0.3574], ["Si", 0.3333, 0.1667, 0.3574], ["Si", 0.5, 0.5, 0.3574], ["Si", 0.6667, 0.8333, 0.3574], ["Si", 0.5, 1.0, 0.3574], ["Si", 0.6667, 0.3333, 0.3574], ["Si", 0.8333, 0.6667, 0.3574], ["Si", 0.8333, 0.1667, 0.3574], ["C", 0.1667, 0.6667, 0.3444], ["C", 0.3333, 0.0, 0.3444], ["C", 0.1667, 0.1667, 0.3444], ["C", 0.3333, 0.5, 0.3444], ["C", 0.5, 0.8333, 0.3444], ["C", 0.5, 0.3333, 0.3444], ["C", 0.6667, 0.6667, 0.3444], ["C", 0.8333, 0.0, 0.3444], ["C", 0.6667, 0.1667, 0.3444], ["C", 0.8333, 0.5, 0.3444], ["C", 0.0, 0.8333, 0.3444], ["C", 0.0, 0.3333, 0.3444], ["H", 0.1667, 0.6667, 0.3223], ["H", 0.3333, 0.0, 0.3223], ["H", 0.1667, 0.1667, 0.3223], ["H", 0.3333, 0.5, 0.3223], ["H", 0.5, 0.8333, 0.3223], ["H", 0.5, 0.3333, 0.3223], ["H", 0.6667, 0.6667, 0.3223], ["H", 0.8333, 0.0, 0.3223], ["H", 0.6667, 0.1667, 0.3223], ["H", 0.8333, 0.5, 0.3223], ["H", 0.0, 0.8333, 0.3223], ["H", 0.0, 0.3333, 0.3223], ["Si", 0.003, 0.5043, 0.998], ["Si", 0.1675, 0.8347, 0.9999], ["Si", 0.999, 0.0008, 0.9988], ["Si", 0.1639, 0.3351, 0.9993], ["Si", 0.3333, 0.6673, 0.9993], ["Si", 0.3341, 0.1679, 0.0004], ["Si", 0.4981, 0.501, 0.9991], ["Si", 0.6718, 0.836, 0.9988], ["Si", 0.5015, 0.0003, 0.0075], ["Si", 0.6626, 0.3335, 0.9989], ["Si", 0.8306, 0.665, 0.0003], ["Si", 0.8353, 0.17, 0.9968], ["C", 0.1683, 0.6696, 0.0127], ["C", 0.334, 0.001, 0.0134], ["C", 0.1662, 0.1658, 0.0124], ["C", 0.3329, 0.5015, 0.013], ["C", 0.5027, 0.8336, 0.0126], ["C", 0.4992, 0.3339, 0.0129], ["C", 0.6659, 0.6675, 0.013], ["C", 0.8347, 0.0032, 0.0121], ["C", 0.6674, 0.1692, 0.0123], ["C", 0.8315, 0.4982, 0.0121], ["C", 0.9992, 0.8338, 0.0124], ["C", 0.9982, 0.3359, 0.0126], ["Si", 0.1662, 0.666, 0.0515], ["Si", 0.3327, 0.0001, 0.0528], ["Si", 0.1662, 0.1668, 0.0515], ["Si", 0.3327, 0.4999, 0.0515], ["Si", 0.5006, 0.8323, 0.0524], ["Si", 0.5, 0.3342, 0.0517], ["Si", 0.6667, 0.6668, 0.0516], ["Si", 0.8345, 0.001, 0.0512], ["Si", 0.6682, 0.1684, 0.0522], ["Si", 0.833, 0.4995, 0.0513], ["Si", 0.9993, 0.8332, 0.0516], ["Si", 0.9998, 0.3339, 0.0511], ["C", 0.1667, 0.5, 0.0648], ["C", 0.3333, 0.8333, 0.0648], ["C", 0.1667, 1.0, 0.0648], ["C", 0.3333, 0.3333, 0.0648], ["C", 0.5, 0.6667, 0.0648], ["C", 0.5, 0.1667, 0.0648], ["C", 0.6667, 0.5, 0.0648], ["C", 0.8333, 0.8333, 0.0648], ["C", 0.6667, 1.0, 0.0648], ["C", 0.8333, 0.3333, 0.0648], ["C", 0.0, 0.6667, 0.0648], ["C", 0.0, 0.1667, 0.0648], ["Si", 0.1667, 0.5, 0.1038], ["Si", 0.3333, 0.8333, 0.1038], ["Si", 0.1667, 1.0, 0.1038], ["Si", 0.3333, 0.3333, 0.1038], ["Si", 0.5, 0.6667, 0.1038], ["Si", 0.5, 0.1667, 0.1038], ["Si", 0.6667, 0.5, 0.1038], ["Si", 0.8333, 0.8333, 0.1038], ["Si", 0.6667, 1.0, 0.1038], ["Si", 0.8333, 0.3333, 0.1038], ["Si", 0.0, 0.6667, 0.1038], ["Si", 0.0, 0.1667, 0.1038], ["C", 0.1667, 0.6667, 0.1168], ["C", 0.3333, 0.0, 0.1168], ["C", 0.1667, 0.1667, 0.1168], ["C", 0.3333, 0.5, 0.1168], ["C", 0.5, 0.8333, 0.1168], ["C", 0.5, 0.3333, 0.1168], ["C", 0.6667, 0.6667, 0.1168], ["C", 0.8333, 0.0, 0.1168], ["C", 0.6667, 0.1667, 0.1168], ["C", 0.8333, 0.5, 0.1168], ["C", 0.0, 0.8333, 0.1168], ["C", 0.0, 0.3333, 0.1168], ["Si", 0.1667, 0.6667, 0.1558], ["Si", 0.3333, 0.0, 0.1558], ["Si", 0.1667, 0.1667, 0.1558], ["Si", 0.3333, 0.5, 0.1558], ["Si", 0.5, 0.8333, 0.1558], ["Si", 0.5, 0.3333, 0.1558], ["Si", 0.6667, 0.6667, 0.1558], ["Si", 0.8333, 0.0, 0.1558], ["Si", 0.6667, 0.1667, 0.1558], ["Si", 0.8333, 0.5, 0.1558], ["Si", 0.0, 0.8333, 0.1558], ["Si", 0.0, 0.3333, 0.1558], ["C", 1.0, 0.5, 0.1686], ["C", 0.1667, 0.8333, 0.1686], ["C", 0.0, 0.0, 0.1686], ["C", 0.1667, 0.3333, 0.1686], ["C", 0.3333, 0.6667, 0.1686], ["C", 0.3333, 0.1667, 0.1686], ["C", 0.5, 0.5, 0.1686], ["C", 0.6667, 0.8333, 0.1686], ["C", 0.5, 1.0, 0.1686], ["C", 0.6667, 0.3333, 0.1686], ["C", 0.8333, 0.6667, 0.1686], ["C", 0.8333, 0.1667, 0.1686], ["Si", 1.0, 0.5, 0.2077], ["Si", 0.1667, 0.8333, 0.2077], ["Si", 0.0, 0.0, 0.2077], ["Si", 0.1667, 0.3333, 0.2077], ["Si", 0.3333, 0.6667, 0.2077], ["Si", 0.3333, 0.1667, 0.2077], ["Si", 0.5, 0.5, 0.2077], ["Si", 0.6667, 0.8333, 0.2077], ["Si", 0.5, 1.0, 0.2077], ["Si", 0.6667, 0.3333, 0.2077], ["Si", 0.8333, 0.6667, 0.2077], ["Si", 0.8333, 0.1667, 0.2077], ["C", 0.1667, 0.6667, 0.2207], ["C", 0.3333, 0.0, 0.2207], ["C", 0.1667, 0.1667, 0.2207], ["C", 0.3333, 0.5, 0.2207], ["C", 0.5, 0.8333, 0.2207], ["C", 0.5, 0.3333, 0.2207], ["C", 0.6667, 0.6667, 0.2207], ["C", 0.8333, 0.0, 0.2207], ["C", 0.6667, 0.1667, 0.2207], ["C", 0.8333, 0.5, 0.2207], ["C", 0.0, 0.8333, 0.2207], ["C", 0.0, 0.3333, 0.2207], ["H", 0.1667, 0.6667, 0.2428], ["H", 0.3333, 0.0, 0.2428], ["H", 0.1667, 0.1667, 0.2428], ["H", 0.3333, 0.5, 0.2428], ["H", 0.5, 0.8333, 0.2428], ["H", 0.5, 0.3333, 0.2428], ["H", 0.6667, 0.6667, 0.2428], ["H", 0.8333, 0.0, 0.2428], ["H", 0.6667, 0.1667, 0.2428], ["H", 0.8333, 0.5, 0.2428], ["H", 0.0, 0.8333, 0.2428], ["H", 0.0, 0.3333, 0.2428], ["Zn", 0.4133, 0.8071, 0.6819], ["Zn", 0.6216, 0.6575, 0.6718], ["Sc", 0.5018, 0.2242, 0.8216], ["O", 0.4704, 0.5758, 0.764], ["Zn", 0.8422, 0.0102, 0.6154], ["O", 0.9981, 0.6762, 0.6516], ["O", 0.9781, 0.1607, 0.6462], ["O", 0.1286, 0.1512, 0.7595], ["Zn", 0.733, 0.4089, 0.7023], ["O", 0.6529, 0.3264, 0.9645], ["N", 0.8309, 0.1739, 0.9624], ["Zn", 0.6689, 0.6735, 0.6116], ["O", 0.9328, 0.4169, 0.843], ["Sc", 0.3395, 0.6672, 0.7794], ["Sc", 0.9039, 0.721, 0.6847], ["Sc", 0.2193, 0.0433, 0.7854], ["Zn", 0.29, 0.3737, 0.834], ["O", 0.5244, 0.7469, 0.8699], ["Zn", 0.0927, 0.4855, 0.7319], ["O", 0.3348, 0.5662, 0.9144], ["Zn", 0.9404, 0.738, 0.795], ["N", 0.0061, 0.0009, 0.6007], ["Zn", 0.4836, 0.3431, 0.6763], ["N", 0.8803, 0.1076, 0.8104], ["Zn", 0.2382, 0.8643, 0.8922], ["O", 0.8259, 0.6587, 0.9662], ["O", 0.3737, 0.0391, 0.7586], ["N", 0.5032, 0.4945, 0.6014], ["Zn", 0.4914, 0.3311, 0.62], ["O", 0.3319, 0.8638, 0.649], ["O", 0.8386, 0.8326, 0.6609], ["O", 0.1354, 0.5, 0.6529], ["O", 0.3641, 0.0176, 0.8153], ["O", 0.6624, 0.3261, 0.5989], ["Sc", 0.1341, 0.542, 0.8317], ["Zn", 0.9777, 0.5044, 0.6713], ["Zn", 0.4824, 0.1739, 0.7283], ["N", 0.2126, 0.4377, 0.8044], ["O", 0.0103, 0.8156, 0.9202], ["Zn", 0.9918, 0.5413, 0.8849], ["N", 0.4608, 0.6792, 0.6649], ["Zn", 0.6172, 0.1002, 0.6877], ["Zn", 0.4984, 0.0197, 0.7863], ["O", 0.6733, 0.8316, 0.9654], ["O", 0.2333, 0.6789, 0.7461], ["N", 0.6621, 0.8461, 0.6026], ["O", 0.9595, 0.5468, 0.7103], ["O", 0.1761, 0.8549, 0.9668], ["Zn", 0.8392, 0.1927, 0.7285], ["N", 0.68, 0.5196, 0.68], ["N", 0.0117, 0.5202, 0.9628], ["O", 0.4947, 0.1895, 0.6487], ["Zn", 0.8265, 0.2403, 0.8248], ["Sc", 0.6564, 0.5068, 0.9394], ["Zn", 0.9348, 0.6478, 0.7421], ["O", 0.9951, 0.9973, 0.9641], ["N", 0.3539, 0.2033, 0.7044], ["O", 0.1839, 0.1818, 0.92], ["O", 0.353, 0.2568, 0.8021], ["Zn", 0.1802, 0.6821, 0.6254], ["O", 0.4049, 0.9463, 0.704], ["O", 0.5241, 0.8583, 0.7841], ["N", 0.3445, 0.0369, 0.9101], ["N", 0.4997, 0.4959, 0.9642], ["Zn", 0.8545, 0.0199, 0.6735], ["Zn", 0.6628, 0.347, 0.8867], ["N", 0.3341, 0.6765, 0.6025], ["Zn", 0.4947, 0.5475, 0.8899], ["O", 0.044, 0.3447, 0.9112], ["Zn", 0.333, 0.4986, 0.6134], ["Zn", 0.7242, 0.9533, 0.7905], ["Zn", 0.3365, 0.684, 0.8841], ["Zn", 0.8018, 0.3851, 0.7747], ["O", 0.8939, 0.0612, 0.7133], ["O", 0.3276, 0.1648, 0.5992], ["Zn", 0.3415, 0.3958, 0.7795], ["Zn", 0.8454, 0.3486, 0.947], ["Zn", 0.328, 0.0012, 0.6206], ["O", 0.5384, 0.2445, 0.8596], ["O", 0.8236, 0.7397, 0.7233], ["N", 0.1735, 0.6982, 0.8685], ["N", 0.1549, 0.329, 0.6006], ["Sc", 0.9599, 0.9479, 0.7382], ["O", 0.3446, 0.6781, 0.966], ["O", 0.519, 0.3452, 0.9147], ["N", 0.8392, 0.6669, 0.6013], ["O", 0.83, 0.3564, 0.646], ["O", 0.5054, 0.0085, 0.6007], ["N", 0.1574, 0.3308, 0.9648], ["Zn", 0.8292, 0.8174, 0.9427], ["Sc", 0.2804, 0.4753, 0.6741], ["O", 0.327, 0.3504, 0.6512], ["O", 0.9454, 0.3353, 0.7584], ["Sc", 0.1594, 0.1713, 0.6261], ["Zn", 0.1765, 0.506, 0.9459], ["O", 0.6657, 0.2242, 0.7989], ["Sc", 0.7085, 0.8496, 0.8884], ["O", 0.3357, 0.1566, 0.9665], ["Sc", 0.2408, 0.8628, 0.7342], ["O", 0.6593, 0.0238, 0.6565], ["Zn", 0.4834, 0.1716, 0.9377], ["N", 0.6824, 0.2278, 0.7187], ["Sc", 0.17, 0.9986, 0.9372], ["Sc", 0.9944, 0.8353, 0.6251], ["O", 0.0796, 0.858, 0.7587], ["Zn", 0.0392, 0.2593, 0.7851], ["O", 0.1673, 0.0072, 0.6464], ["Sc", 0.0007, 0.3391, 0.6245], ["O", 0.8056, 0.8598, 0.7687], ["Zn", 0.8363, 0.5076, 0.62], ["N", 0.8297, 0.4113, 0.9069], ["N", 0.8055, 0.5678, 0.7744], ["O", 0.2065, 0.7014, 0.806], ["Zn", 0.2012, 0.348, 0.8945], ["O", 0.0015, 0.5017, 0.5992], ["Zn", 0.502, 0.6672, 0.945], ["Zn", 0.1969, 0.8413, 0.8323], ["N", 0.666, 0.6859, 0.9151], ["Zn", 0.0175, 0.6834, 0.9461], ["Zn", 0.8438, 0.2375, 0.8976], ["Zn", 0.228, 0.2532, 0.7233], ["Sc", 0.4941, 0.8265, 0.6276], ["Sc", 0.6833, 0.6571, 0.7563], ["N", 0.0606, 0.9019, 0.8173], ["O", 0.1935, 0.4058, 0.7121], ["Zn", 0.3617, 0.2021, 0.8872], ["Sc", 0.28, 0.0129, 0.6787], ["O", 0.8248, 0.1794, 0.5994], ["N", 0.3475, 0.3674, 0.8695], ["O", 0.8157, 0.0511, 0.9], ["Zn", 0.9665, 0.0037, 0.8216], ["Zn", 0.3242, 0.3302, 0.9489], ["Sc", 0.9955, 0.1759, 0.9399], ["O", 0.109, 0.8796, 0.7037], ["O", 0.1602, 0.8331, 0.5997], ["Sc", 0.6597, 0.1788, 0.6285]]}, "structure_after_r2scan": {"lattice_angstrom": [[9.228, 5.328, 0.0], [-9.228, 5.328, 0.0], [0.0, 0.0, 48.494]], "sites_fractional": [["Si", 0.0009, 0.4999, 0.565], ["Si", 0.1641, 0.8318, 0.5652], ["Si", 0.0007, 0.9993, 0.5661], ["Si", 0.1645, 0.3311, 0.5656], ["Si", 0.3322, 0.6682, 0.5667], ["Si", 0.3307, 0.1655, 0.5643], ["Si", 0.5002, 0.4983, 0.5657], ["Si", 0.6661, 0.8362, 0.5662], ["Si", 0.5002, 0.9997, 0.5651], ["Si", 0.6664, 0.3329, 0.5641], ["Si", 0.8347, 0.6659, 0.5659], ["Si", 0.8327, 0.1688, 0.5646], ["C", 0.1661, 0.6669, 0.5525], ["C", 0.3326, 0.9988, 0.5527], ["C", 0.1657, 0.1658, 0.5519], ["C", 0.333, 0.5005, 0.5529], ["C", 0.4991, 0.8338, 0.5526], ["C", 0.4992, 0.3317, 0.5521], ["C", 0.6672, 0.6678, 0.5529], ["C", 0.8337, 0.0017, 0.5528], ["C", 0.6655, 0.1659, 0.552], ["C", 0.8337, 0.4993, 0.5523], ["C", 0.9997, 0.8327, 0.5522], ["C", 0.9993, 0.3334, 0.5521], ["Si", 0.1666, 0.6666, 0.5135], ["Si", 0.333, 0.9994, 0.5133], ["Si", 0.1663, 0.1665, 0.5133], ["Si", 0.3333, 0.5003, 0.5138], ["Si", 0.4998, 0.8331, 0.5135], ["Si", 0.4996, 0.3332, 0.5131], ["Si", 0.6668, 0.6672, 0.5137], ["Si", 0.8335, 0.0002, 0.5136], ["Si", 0.6664, 0.1662, 0.513], ["Si", 0.8336, 0.5001, 0.5133], ["Si", 0.9997, 0.8331, 0.5134], ["Si", 0.9999, 0.3333, 0.5132], ["C", 0.1667, 0.5, 0.5003], ["C", 0.3333, 0.8333, 0.5003], ["C", 0.1667, 1.0, 0.5003], ["C", 0.3333, 0.3333, 0.5003], ["C", 0.5, 0.6667, 0.5003], ["C", 0.5, 0.1667, 0.5003], ["C", 0.6667, 0.5, 0.5003], ["C", 0.8333, 0.8333, 0.5003], ["C", 0.6667, 1.0, 0.5003], ["C", 0.8333, 0.3333, 0.5003], ["C", 0.0, 0.6667, 0.5003], ["C", 0.0, 0.1667, 0.5003], ["Si", 0.1667, 0.5, 0.4613], ["Si", 0.3333, 0.8333, 0.4613], ["Si", 0.1667, 1.0, 0.4613], ["Si", 0.3333, 0.3333, 0.4613], ["Si", 0.5, 0.6667, 0.4613], ["Si", 0.5, 0.1667, 0.4613], ["Si", 0.6667, 0.5, 0.4613], ["Si", 0.8333, 0.8333, 0.4613], ["Si", 0.6667, 1.0, 0.4613], ["Si", 0.8333, 0.3333, 0.4613], ["Si", 0.0, 0.6667, 0.4613], ["Si", 0.0, 0.1667, 0.4613], ["C", 0.1667, 0.6667, 0.4483], ["C", 0.3333, 0.0, 0.4483], ["C", 0.1667, 0.1667, 0.4483], ["C", 0.3333, 0.5, 0.4483], ["C", 0.5, 0.8333, 0.4483], ["C", 0.5, 0.3333, 0.4483], ["C", 0.6667, 0.6667, 0.4483], ["C", 0.8333, 0.0, 0.4483], ["C", 0.6667, 0.1667, 0.4483], ["C", 0.8333, 0.5, 0.4483], ["C", 0.0, 0.8333, 0.4483], ["C", 0.0, 0.3333, 0.4483], ["Si", 0.1667, 0.6667, 0.4093], ["Si", 0.3333, 0.0, 0.4093], ["Si", 0.1667, 0.1667, 0.4093], ["Si", 0.3333, 0.5, 0.4093], ["Si", 0.5, 0.8333, 0.4093], ["Si", 0.5, 0.3333, 0.4093], ["Si", 0.6667, 0.6667, 0.4093], ["Si", 0.8333, 0.0, 0.4093], ["Si", 0.6667, 0.1667, 0.4093], ["Si", 0.8333, 0.5, 0.4093], ["Si", 0.0, 0.8333, 0.4093], ["Si", 0.0, 0.3333, 0.4093], ["C", 1.0, 0.5, 0.3965], ["C", 0.1667, 0.8333, 0.3965], ["C", 0.0, 0.0, 0.3965], ["C", 0.1667, 0.3333, 0.3965], ["C", 0.3333, 0.6667, 0.3965], ["C", 0.3333, 0.1667, 0.3965], ["C", 0.5, 0.5, 0.3965], ["C", 0.6667, 0.8333, 0.3965], ["C", 0.5, 1.0, 0.3965], ["C", 0.6667, 0.3333, 0.3965], ["C", 0.8333, 0.6667, 0.3965], ["C", 0.8333, 0.1667, 0.3965], ["Si", 1.0, 0.5, 0.3574], ["Si", 0.1667, 0.8333, 0.3574], ["Si", 0.0, 0.0, 0.3574], ["Si", 0.1667, 0.3333, 0.3574], ["Si", 0.3333, 0.6667, 0.3574], ["Si", 0.3333, 0.1667, 0.3574], ["Si", 0.5, 0.5, 0.3574], ["Si", 0.6667, 0.8333, 0.3574], ["Si", 0.5, 1.0, 0.3574], ["Si", 0.6667, 0.3333, 0.3574], ["Si", 0.8333, 0.6667, 0.3574], ["Si", 0.8333, 0.1667, 0.3574], ["C", 0.1667, 0.6667, 0.3444], ["C", 0.3333, 0.0, 0.3444], ["C", 0.1667, 0.1667, 0.3444], ["C", 0.3333, 0.5, 0.3444], ["C", 0.5, 0.8333, 0.3444], ["C", 0.5, 0.3333, 0.3444], ["C", 0.6667, 0.6667, 0.3444], ["C", 0.8333, 0.0, 0.3444], ["C", 0.6667, 0.1667, 0.3444], ["C", 0.8333, 0.5, 0.3444], ["C", 0.0, 0.8333, 0.3444], ["C", 0.0, 0.3333, 0.3444], ["H", 0.1667, 0.6667, 0.3223], ["H", 0.3333, 0.0, 0.3223], ["H", 0.1667, 0.1667, 0.3223], ["H", 0.3333, 0.5, 0.3223], ["H", 0.5, 0.8333, 0.3223], ["H", 0.5, 0.3333, 0.3223], ["H", 0.6667, 0.6667, 0.3223], ["H", 0.8333, 0.0, 0.3223], ["H", 0.6667, 0.1667, 0.3223], ["H", 0.8333, 0.5, 0.3223], ["H", 0.0, 0.8333, 0.3223], ["H", 0.0, 0.3333, 0.3223], ["Si", 0.0034, 0.502, 0.9988], ["Si", 0.1682, 0.8346, 0.0006], ["Si", 0.9991, 0.998, 0.9987], ["Si", 0.1649, 0.3328, 0.9994], ["Si", 0.3314, 0.6658, 0.9996], ["Si", 0.3351, 0.1658, 0.0001], ["Si", 0.4998, 0.5003, 0.999], ["Si", 0.6678, 0.8344, 0.9997], ["Si", 0.5013, 0.9994, 0.0071], ["Si", 0.664, 0.3328, 0.9991], ["Si", 0.8334, 0.6657, 0.0004], ["Si", 0.8359, 0.1677, 0.9967], ["C", 0.1677, 0.6686, 0.013], ["C", 0.3347, 0.0004, 0.0136], ["C", 0.1666, 0.1636, 0.0121], ["C", 0.3336, 0.5004, 0.0128], ["C", 0.5003, 0.8321, 0.0131], ["C", 0.4997, 0.3328, 0.0126], ["C", 0.6672, 0.6672, 0.0128], ["C", 0.8345, 0.001, 0.0118], ["C", 0.6682, 0.168, 0.012], ["C", 0.8323, 0.498, 0.0121], ["C", 1.0, 0.8333, 0.0127], ["C", 0.9989, 0.3335, 0.0127], ["Si", 0.1662, 0.6659, 0.0517], ["Si", 0.333, 0.0, 0.0529], ["Si", 0.1662, 0.1662, 0.0514], ["Si", 0.3329, 0.4997, 0.0515], ["Si", 0.4999, 0.8323, 0.0526], ["Si", 0.4999, 0.3338, 0.0516], ["Si", 0.6669, 0.6666, 0.0516], ["Si", 0.8346, 0.0007, 0.0511], ["Si", 0.6679, 0.1677, 0.0522], ["Si", 0.8329, 0.4994, 0.0514], ["Si", 0.9993, 0.8331, 0.0517], ["Si", 0.9999, 0.3333, 0.0512], ["C", 0.1667, 0.5, 0.0648], ["C", 0.3333, 0.8333, 0.0648], ["C", 0.1667, 1.0, 0.0648], ["C", 0.3333, 0.3333, 0.0648], ["C", 0.5, 0.6667, 0.0648], ["C", 0.5, 0.1667, 0.0648], ["C", 0.6667, 0.5, 0.0648], ["C", 0.8333, 0.8333, 0.0648], ["C", 0.6667, 1.0, 0.0648], ["C", 0.8333, 0.3333, 0.0648], ["C", 0.0, 0.6667, 0.0648], ["C", 0.0, 0.1667, 0.0648], ["Si", 0.1667, 0.5, 0.1038], ["Si", 0.3333, 0.8333, 0.1038], ["Si", 0.1667, 1.0, 0.1038], ["Si", 0.3333, 0.3333, 0.1038], ["Si", 0.5, 0.6667, 0.1038], ["Si", 0.5, 0.1667, 0.1038], ["Si", 0.6667, 0.5, 0.1038], ["Si", 0.8333, 0.8333, 0.1038], ["Si", 0.6667, 1.0, 0.1038], ["Si", 0.8333, 0.3333, 0.1038], ["Si", 0.0, 0.6667, 0.1038], ["Si", 0.0, 0.1667, 0.1038], ["C", 0.1667, 0.6667, 0.1168], ["C", 0.3333, 0.0, 0.1168], ["C", 0.1667, 0.1667, 0.1168], ["C", 0.3333, 0.5, 0.1168], ["C", 0.5, 0.8333, 0.1168], ["C", 0.5, 0.3333, 0.1168], ["C", 0.6667, 0.6667, 0.1168], ["C", 0.8333, 0.0, 0.1168], ["C", 0.6667, 0.1667, 0.1168], ["C", 0.8333, 0.5, 0.1168], ["C", 0.0, 0.8333, 0.1168], ["C", 0.0, 0.3333, 0.1168], ["Si", 0.1667, 0.6667, 0.1558], ["Si", 0.3333, 0.0, 0.1558], ["Si", 0.1667, 0.1667, 0.1558], ["Si", 0.3333, 0.5, 0.1558], ["Si", 0.5, 0.8333, 0.1558], ["Si", 0.5, 0.3333, 0.1558], ["Si", 0.6667, 0.6667, 0.1558], ["Si", 0.8333, 0.0, 0.1558], ["Si", 0.6667, 0.1667, 0.1558], ["Si", 0.8333, 0.5, 0.1558], ["Si", 0.0, 0.8333, 0.1558], ["Si", 0.0, 0.3333, 0.1558], ["C", 1.0, 0.5, 0.1686], ["C", 0.1667, 0.8333, 0.1686], ["C", 0.0, 0.0, 0.1686], ["C", 0.1667, 0.3333, 0.1686], ["C", 0.3333, 0.6667, 0.1686], ["C", 0.3333, 0.1667, 0.1686], ["C", 0.5, 0.5, 0.1686], ["C", 0.6667, 0.8333, 0.1686], ["C", 0.5, 1.0, 0.1686], ["C", 0.6667, 0.3333, 0.1686], ["C", 0.8333, 0.6667, 0.1686], ["C", 0.8333, 0.1667, 0.1686], ["Si", 1.0, 0.5, 0.2077], ["Si", 0.1667, 0.8333, 0.2077], ["Si", 0.0, 0.0, 0.2077], ["Si", 0.1667, 0.3333, 0.2077], ["Si", 0.3333, 0.6667, 0.2077], ["Si", 0.3333, 0.1667, 0.2077], ["Si", 0.5, 0.5, 0.2077], ["Si", 0.6667, 0.8333, 0.2077], ["Si", 0.5, 1.0, 0.2077], ["Si", 0.6667, 0.3333, 0.2077], ["Si", 0.8333, 0.6667, 0.2077], ["Si", 0.8333, 0.1667, 0.2077], ["C", 0.1667, 0.6667, 0.2207], ["C", 0.3333, 0.0, 0.2207], ["C", 0.1667, 0.1667, 0.2207], ["C", 0.3333, 0.5, 0.2207], ["C", 0.5, 0.8333, 0.2207], ["C", 0.5, 0.3333, 0.2207], ["C", 0.6667, 0.6667, 0.2207], ["C", 0.8333, 0.0, 0.2207], ["C", 0.6667, 0.1667, 0.2207], ["C", 0.8333, 0.5, 0.2207], ["C", 0.0, 0.8333, 0.2207], ["C", 0.0, 0.3333, 0.2207], ["H", 0.1667, 0.6667, 0.2428], ["H", 0.3333, 0.0, 0.2428], ["H", 0.1667, 0.1667, 0.2428], ["H", 0.3333, 0.5, 0.2428], ["H", 0.5, 0.8333, 0.2428], ["H", 0.5, 0.3333, 0.2428], ["H", 0.6667, 0.6667, 0.2428], ["H", 0.8333, 0.0, 0.2428], ["H", 0.6667, 0.1667, 0.2428], ["H", 0.8333, 0.5, 0.2428], ["H", 0.0, 0.8333, 0.2428], ["H", 0.0, 0.3333, 0.2428], ["Zn", 0.4285, 0.8064, 0.6813], ["Zn", 0.6304, 0.6504, 0.6727], ["Sc", 0.5272, 0.211, 0.8212], ["O", 0.4888, 0.5564, 0.7651], ["Zn", 0.8401, 0.006, 0.6169], ["O", 0.007, 0.6691, 0.6514], ["O", 0.9845, 0.1578, 0.6472], ["O", 0.1613, 0.1491, 0.761], ["Zn", 0.726, 0.3845, 0.6994], ["O", 0.6585, 0.3284, 0.9643], ["N", 0.8335, 0.168, 0.9619], ["Zn", 0.6693, 0.6712, 0.6119], ["O", 0.9373, 0.4187, 0.8227], ["Sc", 0.3665, 0.6529, 0.7799], ["Sc", 0.9147, 0.7104, 0.6849], ["Sc", 0.2452, 0.031, 0.7858], ["Zn", 0.3104, 0.3683, 0.8341], ["O", 0.5413, 0.7415, 0.8691], ["Zn", 0.1155, 0.4752, 0.7332], ["O", 0.356, 0.5695, 0.9142], ["Zn", 0.9631, 0.731, 0.794], ["N", 0.0054, 0.9977, 0.6012], ["Zn", 0.4859, 0.3305, 0.6749], ["N", 0.9081, 0.0911, 0.8112], ["Zn", 0.269, 0.8692, 0.8927], ["O", 0.8372, 0.6672, 0.966], ["O", 0.3911, 0.0181, 0.7585], ["N", 0.5028, 0.493, 0.6013], ["Zn", 0.4939, 0.3297, 0.6186], ["O", 0.3351, 0.8614, 0.6496], ["O", 0.8534, 0.8272, 0.6624], ["O", 0.1434, 0.4912, 0.653], ["O", 0.3873, 0.0042, 0.816], ["O", 0.6667, 0.3286, 0.5983], ["Sc", 0.1451, 0.5292, 0.8295], ["Zn", 0.9857, 0.4949, 0.6712], ["Zn", 0.4997, 0.1374, 0.7256], ["N", 0.2325, 0.4255, 0.8043], ["O", 0.0724, 0.7911, 0.9139], ["Zn", 0.021, 0.597, 0.8922], ["N", 0.4719, 0.6754, 0.6646], ["Zn", 0.6734, 0.1067, 0.6832], ["Zn", 0.5147, 0.9988, 0.7862], ["O", 0.6588, 0.8305, 0.9663], ["O", 0.2568, 0.6645, 0.7477], ["N", 0.6641, 0.8437, 0.6021], ["O", 0.9979, 0.5503, 0.7101], ["O", 0.1772, 0.8562, 0.9675], ["Zn", 0.8655, 0.1894, 0.7294], ["N", 0.6899, 0.5115, 0.6797], ["N", 0.0115, 0.5131, 0.9636], ["O", 0.4951, 0.188, 0.6462], ["Zn", 0.8418, 0.2146, 0.8226], ["Sc", 0.6692, 0.5157, 0.9398], ["Zn", 0.9243, 0.6016, 0.7406], ["O", 0.9944, 0.9897, 0.9634], ["N", 0.3766, 0.1911, 0.7047], ["O", 0.1848, 0.1691, 0.92], ["O", 0.3767, 0.2444, 0.8033], ["Zn", 0.1815, 0.6804, 0.6254], ["O", 0.4008, 0.9265, 0.7049], ["O", 0.5519, 0.8445, 0.7837], ["N", 0.3699, 0.0475, 0.9105], ["N", 0.5053, 0.4972, 0.9637], ["Zn", 0.9181, 0.0228, 0.6764], ["Zn", 0.6891, 0.3636, 0.8858], ["N", 0.3323, 0.6746, 0.6023], ["Zn", 0.5122, 0.5492, 0.8907], ["O", 0.0647, 0.3492, 0.9118], ["Zn", 0.3336, 0.4991, 0.6133], ["Zn", 0.7502, 0.9398, 0.791], ["Zn", 0.3508, 0.6773, 0.8826], ["Zn", 0.8487, 0.3939, 0.7839], ["O", 0.9247, 0.0558, 0.7155], ["O", 0.3273, 0.1615, 0.5988], ["Zn", 0.3559, 0.373, 0.7793], ["Zn", 0.8483, 0.3447, 0.9473], ["Zn", 0.3315, 0.9994, 0.6205], ["O", 0.5648, 0.2529, 0.8591], ["O", 0.8358, 0.7207, 0.7244], ["N", 0.1936, 0.6977, 0.8676], ["N", 0.1573, 0.3259, 0.6008], ["Sc", 0.9877, 0.9294, 0.7376], ["O", 0.3376, 0.6747, 0.9662], ["O", 0.5416, 0.3598, 0.9133], ["N", 0.8397, 0.664, 0.6016], ["O", 0.8308, 0.3485, 0.6466], ["O", 0.5047, 0.0054, 0.5999], ["N", 0.1614, 0.3259, 0.9648], ["Zn", 0.8145, 0.8243, 0.9464], ["Sc", 0.2899, 0.4709, 0.6746], ["O", 0.3303, 0.3431, 0.6521], ["O", 0.9687, 0.3253, 0.7597], ["Sc", 0.1659, 0.1687, 0.6256], ["Zn", 0.1741, 0.4971, 0.946], ["O", 0.6809, 0.198, 0.7984], ["Sc", 0.7175, 0.8585, 0.8894], ["O", 0.3408, 0.1544, 0.966], ["Sc", 0.2462, 0.8385, 0.7348], ["O", 0.6566, 0.0159, 0.6511], ["Zn", 0.5036, 0.1839, 0.9379], ["N", 0.7072, 0.2136, 0.7152], ["Sc", 0.1871, 0.9948, 0.936], ["Sc", 0.9972, 0.8324, 0.6248], ["O", 0.1013, 0.8498, 0.7605], ["Zn", 0.064, 0.245, 0.7847], ["O", 0.1686, 0.0036, 0.6476], ["Sc", 0.0031, 0.3344, 0.6243], ["O", 0.8347, 0.8481, 0.77], ["Zn", 0.8393, 0.5049, 0.6202], ["N", 0.8536, 0.4286, 0.9067], ["N", 0.8232, 0.5567, 0.7749], ["O", 0.2417, 0.6949, 0.8068], ["Zn", 0.2158, 0.3403, 0.8949], ["O", 0.0016, 0.4968, 0.5994], ["Zn", 0.4944, 0.6626, 0.9461], ["Zn", 0.2225, 0.8302, 0.8336], ["N", 0.6938, 0.6997, 0.9153], ["Zn", 0.032, 0.6822, 0.9477], ["Zn", 0.868, 0.2563, 0.8978], ["Zn", 0.2534, 0.2438, 0.7232], ["Sc", 0.4979, 0.8248, 0.6265], ["Sc", 0.7036, 0.6474, 0.7577], ["N", 0.0864, 0.887, 0.8179], ["O", 0.2091, 0.3908, 0.7127], ["Zn", 0.3906, 0.2076, 0.8861], ["Sc", 0.2859, 0.0004, 0.6788], ["O", 0.8272, 0.1769, 0.5993], ["N", 0.3645, 0.3664, 0.87], ["O", 0.8312, 0.0647, 0.8997], ["Zn", 0.993, 0.9872, 0.8222], ["Zn", 0.3282, 0.3269, 0.9495], ["Sc", 0.0001, 0.1713, 0.9398], ["O", 0.1107, 0.879, 0.7054], ["O", 0.1628, 0.8331, 0.5997], ["Sc", 0.6596, 0.1761, 0.626]]}, "definitions": "The barrier for holes is the channel's valence edge less the insulator's, and that for electrons is the insulator's conduction edge less the channel's. By our own rule, the glass's valence edge passes over one filled level for every 20 anions, which in oxides usually puts it 0.2 to 0.7 eV under the highest, and with nitrogen can put it further. Its conduction edge passes over up to as many empty levels that are spread over fewer than ten atoms.", "run_times": ["r²SCAN and HSE06 on the channel's crystal (8 atoms): 8 s on 16 vCPUs (Intel Xeon).", "melt, quench and vibrations of the glass with PET-MAD, 6 runs (134 atoms): 1,525 to 3,620 s each on 4 vCPUs (AMD EPYC, Intel Xeon).", "r²SCAN relaxation of the glass in the DFT code, 6 runs (134 atoms): 184 to 1,358 s each on 16 vCPUs (Intel Xeon).", "levels of the glass in the DFT code, once with HSE06 and twice with dielectric-dependent PBE0, 6 runs (134 atoms): 688 to 2,129 s each on 16 vCPUs (Intel Xeon).", "melt and quench of the insulator on the channel with PET-MAD, 10 runs (304 atoms): 713 to 1,803 s each on 16 vCPUs (AMD EPYC, Intel Xeon).", "r²SCAN relaxation of the stack in the DFT code, 10 runs (400 atoms): 413 to 1,052 s each on 16 vCPUs (AMD EPYC, Intel Xeon)."]}